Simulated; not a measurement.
{"material": "amorphous Zn₀.₆Si₀.₄O₁.₄ on 4H-SiC", "family": "amorphous insulators on GaN and silicon carbide", "design": {"channel": "4H-SiC", "host": "Zn", "guest": "Si", "share": 0.4, "nitrogen": 0}, "what": "one periodic stack of amorphous Zn₀.₆Si₀.₄O₁.₄ and 4H-SiC(0001), with two interfaces", "formula": "Zn30C120H24O82Si140", "method": "Quenched from the melt with the learned potential PET-MAD, and partly relaxed in r²SCAN with the channel's inner planes held. The barriers use this stack's line-up, HSE06 edges for the channel, and dielectric-dependent PBE0 edges for the vibrating glass. The channel is two mirrored halves, whose backs are capped with hydrogen and face each other across a gap.", "check_against_measurements": {"summary": "Barriers for holes were compared with 18 photoemission values from three groups, mostly of simple oxides on GaN. A change of insulator within one group's values was 0.63 eV off, against 1.03 eV for predicting no change, but among the metal oxides alone it was hardly better than predicting no change. Barriers for electrons failed the same check (1.6 eV off, no better than no change), and oxynitrides, the interface's own dipole and the other properties are unchecked.", "properties": {"barrier for holes": {"bar": "missed, with an error in a change of 0.63 eV, where 0.5 was allowed and predicting no change gives 1.03", "least_change_taken_as_resolved": "0.65 eV"}}, "failed": {"barrier for electrons": "an error in a change of 1.63 eV, against a bar of 0.50 and 1.60 for predicting no change"}}, "known_limit": "Against 12 measured cases on GaN and SiC, ten of this method's conduction edges were within about 0.8 eV, as often high as low. MgO's was about 3 eV too low, and that of an oxide of Al and Ti 1.5 eV too high. So a change in the barrier for electrons between insulators was no better than predicting none.", "caveats": ["By our own rule, a cell is partly crystallised if its cations' strongest Bragg peak is over half a perfect crystal's. Glassy ones have 0.15 to 0.4 of it, and some lie between.", "The hybrid's gaps of these glasses can miss those of real films by about 2 eV either way. Silica's is 9.9 eV against a measured 8.9 (Afanas'ev and Stesmans, 2000), and MgO's barriers on GaN are 2.3 eV for holes and 0.1 for electrons, against a measured 1.2 and 2.8 (Supardan and colleagues, 2019)."], "quench_ps": 13.8, "partly_crystallised": false, "strongest_bragg_peak_of_the_cations": 0.253, "barriers_ev": {"electrons": 0.839, "holes": 1.915}, "r2scan_gap_at_one_k_point_ev": 1.898, "largest_force_left_ev_angstrom": 0.113, "structure_from_learned_potential": {"lattice_angstrom": [[9.228, 5.328, 0.0], [-9.228, 5.328, 0.0], [0.0, 0.0, 47.772]], "sites_fractional": [["Si", 0.9996, 0.5054, 0.5743], ["Si", 0.1628, 0.8374, 0.5733], ["Si", 0.0006, 0.0035, 0.5712], ["Si", 0.1637, 0.3345, 0.5731], ["Si", 0.3317, 0.6671, 0.575], ["Si", 0.3384, 0.1776, 0.5759], ["Si", 0.501, 0.4991, 0.5739], ["Si", 0.6665, 0.8372, 0.5732], ["Si", 0.5029, 0.0021, 0.5738], ["Si", 0.6714, 0.3359, 0.5725], ["Si", 0.8344, 0.6704, 0.5725], ["Si", 0.8301, 0.1664, 0.5717], ["C", 0.1673, 0.6713, 0.5614], ["C", 0.334, 0.0049, 0.5632], ["C", 0.1695, 0.1703, 0.5606], ["C", 0.3338, 0.5019, 0.5612], ["C", 0.4974, 0.8327, 0.5607], ["C", 0.5025, 0.3356, 0.5602], ["C", 0.6662, 0.6691, 0.5614], ["C", 0.833, 0.0019, 0.5594], ["C", 0.6654, 0.1664, 0.5592], ["C", 0.8358, 0.5056, 0.56], ["C", 0.9996, 0.8358, 0.5589], ["C", 0.9967, 0.3361, 0.5606], ["Si", 0.1667, 0.6675, 0.5212], ["Si", 0.3336, 0.0013, 0.5217], ["Si", 0.1679, 0.1676, 0.521], ["Si", 0.3337, 0.5006, 0.5213], ["Si", 0.4992, 0.8328, 0.5211], ["Si", 0.4999, 0.3334, 0.521], ["Si", 0.6662, 0.6668, 0.5211], ["Si", 0.833, 0.0002, 0.5203], ["Si", 0.6662, 0.1663, 0.5204], ["Si", 0.834, 0.5011, 0.5207], ["Si", 0.9999, 0.8332, 0.5201], ["Si", 0.9991, 0.3339, 0.5209], ["C", 0.1667, 0.5, 0.5079], ["C", 0.3333, 0.8333, 0.5079], ["C", 0.1667, 1.0, 0.5079], ["C", 0.3333, 0.3333, 0.5079], ["C", 0.5, 0.6667, 0.5079], ["C", 0.5, 0.1667, 0.5079], ["C", 0.6667, 0.5, 0.5079], ["C", 0.8333, 0.8333, 0.5079], ["C", 0.6667, 1.0, 0.5079], ["C", 0.8333, 0.3333, 0.5079], ["C", 0.0, 0.6667, 0.5079], ["C", 0.0, 0.1667, 0.5079], ["Si", 0.1667, 0.5, 0.4682], ["Si", 0.3333, 0.8333, 0.4682], ["Si", 0.1667, 1.0, 0.4682], ["Si", 0.3333, 0.3333, 0.4682], ["Si", 0.5, 0.6667, 0.4682], ["Si", 0.5, 0.1667, 0.4682], ["Si", 0.6667, 0.5, 0.4682], ["Si", 0.8333, 0.8333, 0.4682], ["Si", 0.6667, 1.0, 0.4682], ["Si", 0.8333, 0.3333, 0.4682], ["Si", 0.0, 0.6667, 0.4682], ["Si", 0.0, 0.1667, 0.4682], ["C", 0.1667, 0.6667, 0.455], ["C", 0.3333, 0.0, 0.455], ["C", 0.1667, 0.1667, 0.455], ["C", 0.3333, 0.5, 0.455], ["C", 0.5, 0.8333, 0.455], ["C", 0.5, 0.3333, 0.455], ["C", 0.6667, 0.6667, 0.455], ["C", 0.8333, 0.0, 0.455], ["C", 0.6667, 0.1667, 0.455], ["C", 0.8333, 0.5, 0.455], ["C", 0.0, 0.8333, 0.455], ["C", 0.0, 0.3333, 0.455], ["Si", 0.1667, 0.6667, 0.4155], ["Si", 0.3333, 0.0, 0.4155], ["Si", 0.1667, 0.1667, 0.4155], ["Si", 0.3333, 0.5, 0.4155], ["Si", 0.5, 0.8333, 0.4155], ["Si", 0.5, 0.3333, 0.4155], ["Si", 0.6667, 0.6667, 0.4155], ["Si", 0.8333, 0.0, 0.4155], ["Si", 0.6667, 0.1667, 0.4155], ["Si", 0.8333, 0.5, 0.4155], ["Si", 0.0, 0.8333, 0.4155], ["Si", 0.0, 0.3333, 0.4155], ["C", 1.0, 0.5, 0.4025], ["C", 0.1667, 0.8333, 0.4025], ["C", 0.0, 0.0, 0.4025], ["C", 0.1667, 0.3333, 0.4025], ["C", 0.3333, 0.6667, 0.4025], ["C", 0.3333, 0.1667, 0.4025], ["C", 0.5, 0.5, 0.4025], ["C", 0.6667, 0.8333, 0.4025], ["C", 0.5, 1.0, 0.4025], ["C", 0.6667, 0.3333, 0.4025], ["C", 0.8333, 0.6667, 0.4025], ["C", 0.8333, 0.1667, 0.4025], ["Si", 1.0, 0.5, 0.3628], ["Si", 0.1667, 0.8333, 0.3628], ["Si", 0.0, 0.0, 0.3628], ["Si", 0.1667, 0.3333, 0.3628], ["Si", 0.3333, 0.6667, 0.3628], ["Si", 0.3333, 0.1667, 0.3628], ["Si", 0.5, 0.5, 0.3628], ["Si", 0.6667, 0.8333, 0.3628], ["Si", 0.5, 1.0, 0.3628], ["Si", 0.6667, 0.3333, 0.3628], ["Si", 0.8333, 0.6667, 0.3628], ["Si", 0.8333, 0.1667, 0.3628], ["C", 0.1667, 0.6667, 0.3496], ["C", 0.3333, 0.0, 0.3496], ["C", 0.1667, 0.1667, 0.3496], ["C", 0.3333, 0.5, 0.3496], ["C", 0.5, 0.8333, 0.3496], ["C", 0.5, 0.3333, 0.3496], ["C", 0.6667, 0.6667, 0.3496], ["C", 0.8333, 0.0, 0.3496], ["C", 0.6667, 0.1667, 0.3496], ["C", 0.8333, 0.5, 0.3496], ["C", 0.0, 0.8333, 0.3496], ["C", 0.0, 0.3333, 0.3496], ["H", 0.1667, 0.6667, 0.3272], ["H", 0.3333, 0.0, 0.3272], ["H", 0.1667, 0.1667, 0.3272], ["H", 0.3333, 0.5, 0.3272], ["H", 0.5, 0.8333, 0.3272], ["H", 0.5, 0.3333, 0.3272], ["H", 0.6667, 0.6667, 0.3272], ["H", 0.8333, 0.0, 0.3272], ["H", 0.6667, 0.1667, 0.3272], ["H", 0.8333, 0.5, 0.3272], ["H", 0.0, 0.8333, 0.3272], ["H", 0.0, 0.3333, 0.3272], ["Si", 0.0016, 0.5019, 0.0015], ["Si", 0.1685, 0.8378, 0.002], ["Si", 0.9974, 0.004, 0.9975], ["Si", 0.1672, 0.3374, 0.0004], ["Si", 0.3335, 0.6687, 0.0003], ["Si", 0.3319, 0.1664, 0.0006], ["Si", 0.503, 0.5032, 0.9993], ["Si", 0.6641, 0.8359, 0.9992], ["Si", 0.4979, 0.0019, 0.9999], ["Si", 0.6637, 0.339, 0.9974], ["Si", 0.8385, 0.6718, 0.0009], ["Si", 0.8325, 0.1706, 0.9981], ["C", 0.1669, 0.6695, 0.0139], ["C", 0.3338, 0.0025, 0.0145], ["C", 0.1655, 0.1691, 0.0119], ["C", 0.3363, 0.5031, 0.013], ["C", 0.4981, 0.8357, 0.0128], ["C", 0.4991, 0.335, 0.0126], ["C", 0.6685, 0.6691, 0.0129], ["C", 0.8326, 0.0038, 0.0123], ["C", 0.6652, 0.1715, 0.0112], ["C", 0.8328, 0.5002, 0.0124], ["C", 0.0027, 0.8401, 0.0133], ["C", 0.9999, 0.3351, 0.0134], ["Si", 0.1668, 0.6672, 0.0532], ["Si", 0.3336, 0.0004, 0.0534], ["Si", 0.1659, 0.1667, 0.0522], ["Si", 0.3343, 0.5006, 0.0526], ["Si", 0.4998, 0.8338, 0.0525], ["Si", 0.5002, 0.3336, 0.0524], ["Si", 0.6669, 0.6672, 0.0524], ["Si", 0.8335, 0.0007, 0.0519], ["Si", 0.6665, 0.1679, 0.0518], ["Si", 0.8326, 0.4992, 0.0525], ["Si", 0.0002, 0.8351, 0.0528], ["Si", 0.9996, 0.3331, 0.0528], ["C", 0.1667, 0.5, 0.0658], ["C", 0.3333, 0.8333, 0.0658], ["C", 0.1667, 1.0, 0.0658], ["C", 0.3333, 0.3333, 0.0658], ["C", 0.5, 0.6667, 0.0658], ["C", 0.5, 0.1667, 0.0658], ["C", 0.6667, 0.5, 0.0658], ["C", 0.8333, 0.8333, 0.0658], ["C", 0.6667, 1.0, 0.0658], ["C", 0.8333, 0.3333, 0.0658], ["C", 0.0, 0.6667, 0.0658], ["C", 0.0, 0.1667, 0.0658], ["Si", 0.1667, 0.5, 0.1054], ["Si", 0.3333, 0.8333, 0.1054], ["Si", 0.1667, 1.0, 0.1054], ["Si", 0.3333, 0.3333, 0.1054], ["Si", 0.5, 0.6667, 0.1054], ["Si", 0.5, 0.1667, 0.1054], ["Si", 0.6667, 0.5, 0.1054], ["Si", 0.8333, 0.8333, 0.1054], ["Si", 0.6667, 1.0, 0.1054], ["Si", 0.8333, 0.3333, 0.1054], ["Si", 0.0, 0.6667, 0.1054], ["Si", 0.0, 0.1667, 0.1054], ["C", 0.1667, 0.6667, 0.1186], ["C", 0.3333, 0.0, 0.1186], ["C", 0.1667, 0.1667, 0.1186], ["C", 0.3333, 0.5, 0.1186], ["C", 0.5, 0.8333, 0.1186], ["C", 0.5, 0.3333, 0.1186], ["C", 0.6667, 0.6667, 0.1186], ["C", 0.8333, 0.0, 0.1186], ["C", 0.6667, 0.1667, 0.1186], ["C", 0.8333, 0.5, 0.1186], ["C", 0.0, 0.8333, 0.1186], ["C", 0.0, 0.3333, 0.1186], ["Si", 0.1667, 0.6667, 0.1581], ["Si", 0.3333, 0.0, 0.1581], ["Si", 0.1667, 0.1667, 0.1581], ["Si", 0.3333, 0.5, 0.1581], ["Si", 0.5, 0.8333, 0.1581], ["Si", 0.5, 0.3333, 0.1581], ["Si", 0.6667, 0.6667, 0.1581], ["Si", 0.8333, 0.0, 0.1581], ["Si", 0.6667, 0.1667, 0.1581], ["Si", 0.8333, 0.5, 0.1581], ["Si", 0.0, 0.8333, 0.1581], ["Si", 0.0, 0.3333, 0.1581], ["C", 1.0, 0.5, 0.1712], ["C", 0.1667, 0.8333, 0.1712], ["C", 0.0, 0.0, 0.1712], ["C", 0.1667, 0.3333, 0.1712], ["C", 0.3333, 0.6667, 0.1712], ["C", 0.3333, 0.1667, 0.1712], ["C", 0.5, 0.5, 0.1712], ["C", 0.6667, 0.8333, 0.1712], ["C", 0.5, 1.0, 0.1712], ["C", 0.6667, 0.3333, 0.1712], ["C", 0.8333, 0.6667, 0.1712], ["C", 0.8333, 0.1667, 0.1712], ["Si", 1.0, 0.5, 0.2108], ["Si", 0.1667, 0.8333, 0.2108], ["Si", 0.0, 0.0, 0.2108], ["Si", 0.1667, 0.3333, 0.2108], ["Si", 0.3333, 0.6667, 0.2108], ["Si", 0.3333, 0.1667, 0.2108], ["Si", 0.5, 0.5, 0.2108], ["Si", 0.6667, 0.8333, 0.2108], ["Si", 0.5, 1.0, 0.2108], ["Si", 0.6667, 0.3333, 0.2108], ["Si", 0.8333, 0.6667, 0.2108], ["Si", 0.8333, 0.1667, 0.2108], ["C", 0.1667, 0.6667, 0.224], ["C", 0.3333, 0.0, 0.224], ["C", 0.1667, 0.1667, 0.224], ["C", 0.3333, 0.5, 0.224], ["C", 0.5, 0.8333, 0.224], ["C", 0.5, 0.3333, 0.224], ["C", 0.6667, 0.6667, 0.224], ["C", 0.8333, 0.0, 0.224], ["C", 0.6667, 0.1667, 0.224], ["C", 0.8333, 0.5, 0.224], ["C", 0.0, 0.8333, 0.224], ["C", 0.0, 0.3333, 0.224], ["H", 0.1667, 0.6667, 0.2464], ["H", 0.3333, 0.0, 0.2464], ["H", 0.1667, 0.1667, 0.2464], ["H", 0.3333, 0.5, 0.2464], ["H", 0.5, 0.8333, 0.2464], ["H", 0.5, 0.3333, 0.2464], ["H", 0.6667, 0.6667, 0.2464], ["H", 0.8333, 0.0, 0.2464], ["H", 0.6667, 0.1667, 0.2464], ["H", 0.8333, 0.5, 0.2464], ["H", 0.0, 0.8333, 0.2464], ["H", 0.0, 0.3333, 0.2464], ["O", 0.9669, 0.7905, 0.8179], ["O", 0.678, 0.5282, 0.807], ["O", 0.466, 0.2526, 0.7986], ["Zn", 0.1159, 0.4191, 0.7368], ["O", 0.3188, 0.0067, 0.9201], ["Zn", 0.7943, 0.8074, 0.9496], ["O", 0.9989, 0.2877, 0.7674], ["O", 0.7661, 0.3414, 0.9042], ["Zn", 0.0182, 0.6796, 0.9459], ["O", 0.8673, 0.1313, 0.9058], ["Zn", 0.7762, 0.4657, 0.6338], ["O", 0.3283, 0.1414, 0.9664], ["O", 0.1969, 0.2074, 0.7674], ["O", 0.9067, 0.0014, 0.7592], ["O", 0.5646, 0.5267, 0.7071], ["O", 0.3417, 0.9888, 0.8498], ["O", 0.9964, 0.9856, 0.6052], ["Zn", 0.5748, 0.4837, 0.8811], ["O", 0.4158, 0.9948, 0.6963], ["Zn", 0.8249, 0.6083, 0.836], ["Zn", 0.8024, 0.4199, 0.7354], ["Zn", 0.5837, 0.6471, 0.7957], ["Si", 0.2945, 0.8305, 0.8395], ["Zn", 0.8824, 0.9239, 0.8227], ["O", 0.7392, 0.3534, 0.7751], ["O", 0.5097, 0.4945, 0.9648], ["O", 0.0845, 0.4924, 0.8153], ["Zn", 0.3131, 0.1737, 0.9109], ["Si", 0.0229, 0.1501, 0.7754], ["Si", 0.0732, 0.7823, 0.794], ["O", 0.1486, 0.3314, 0.6065], ["Zn", 0.1047, 0.3335, 0.9005], ["O", 0.1959, 0.766, 0.6673], ["O", 0.6742, 0.0007, 0.6543], ["O", 0.6333, 0.0158, 0.7245], ["Zn", 0.9677, 0.8508, 0.7368], ["O", 0.9907, 0.998, 0.9635], ["O", 0.8373, 0.1838, 0.9647], ["O", 0.9092, 0.2406, 0.6964], ["O", 0.6697, 0.7987, 0.8246], ["O", 0.1862, 0.8495, 0.9667], ["Si", 0.0341, 0.9929, 0.6769], ["O", 0.3192, 0.6615, 0.6098], ["O", 0.9844, 0.6776, 0.9084], ["O", 0.3526, 0.207, 0.6102], ["O", 0.1513, 0.4975, 0.9207], ["O", 0.8521, 0.6906, 0.6075], ["Zn", 0.7162, 0.923, 0.7453], ["Si", 0.1704, 0.5034, 0.9532], ["O", 0.6719, 0.8618, 0.6073], ["O", 0.5641, 0.3489, 0.6507], ["Zn", 0.7388, 0.0734, 0.6894], ["O", 0.4365, 0.0705, 0.7498], ["O", 0.5023, 0.4877, 0.6082], ["Zn", 0.378, 0.4283, 0.6931], ["O", 0.3097, 0.6474, 0.9661], ["O", 0.4729, 0.9991, 0.9656], ["O", 0.894, 0.4608, 0.8537], ["Si", 0.6153, 0.389, 0.7859], ["O", 0.0028, 0.6285, 0.7777], ["O", 0.9969, 0.5046, 0.7227], ["Zn", 0.1367, 0.6865, 0.7444], ["Si", 0.0689, 0.5172, 0.8484], ["O", 0.6239, 0.7141, 0.7542], ["Si", 0.8474, 0.6947, 0.9027], ["O", 0.6552, 0.3591, 0.9622], ["O", 0.6447, 0.9037, 0.8745], ["O", 0.9104, 0.0349, 0.8585], ["O", 0.5287, 0.003, 0.6078], ["O", 0.0262, 0.5132, 0.9664], ["O", 0.6345, 0.261, 0.713], ["Si", 0.5268, 0.0894, 0.7224], ["O", 0.1879, 0.3573, 0.7045], ["O", 0.6103, 0.3313, 0.8598], ["Zn", 0.9744, 0.3217, 0.625], ["Si", 0.9853, 0.8447, 0.6203], ["Zn", 0.1083, 0.1642, 0.8536], ["Si", 0.0573, 0.2856, 0.6811], ["Zn", 0.7953, 0.2389, 0.9317], ["O", 0.0916, 0.412, 0.6572], ["O", 0.6503, 0.8285, 0.9659], ["O", 0.162, 0.6891, 0.8558], ["O", 0.3792, 0.5223, 0.8061], ["O", 0.4969, 0.6134, 0.8651], ["O", 0.8407, 0.5309, 0.6691], ["Zn", 0.3135, 0.3175, 0.7995], ["Zn", 0.4339, 0.1864, 0.8398], ["O", 0.1339, 0.8131, 0.7156], ["O", 0.0123, 0.1166, 0.8087], ["O", 0.9347, 0.9361, 0.704], ["O", 0.4834, 0.3569, 0.9157], ["O", 0.8577, 0.6787, 0.9673], ["Zn", 0.6542, 0.4149, 0.6873], ["Si", 0.3303, 0.9984, 0.9527], ["O", 0.257, 0.607, 0.753], ["O", 0.8693, 0.8513, 0.9118], ["O", 0.132, 0.8347, 0.6087], ["O", 0.4254, 0.7897, 0.8381], ["Si", 0.244, 0.9019, 0.6897], ["O", 0.7744, 0.6432, 0.872], ["Zn", 0.9359, 0.415, 0.787], ["O", 0.005, 0.5122, 0.609], ["Si", 0.6413, 0.5866, 0.7381], ["O", 0.1999, 0.0215, 0.6797], ["O", 0.6899, 0.3345, 0.6053], ["O", 0.1488, 0.181, 0.8985], ["Si", 0.6678, 0.9997, 0.622], ["O", 0.8092, 0.6321, 0.7341], ["O", 0.0499, 0.1446, 0.6651], ["Si", 0.751, 0.3224, 0.8711], ["Zn", 0.0138, 0.6116, 0.6892], ["Zn", 0.99, 0.0525, 0.9239], ["O", 0.1661, 0.3587, 0.9661], ["Zn", 0.2724, 0.4889, 0.6323], ["Si", 0.5907, 0.4437, 0.942], ["O", 0.3005, 0.2748, 0.8416], ["O", 0.7048, 0.5837, 0.9233], ["O", 0.2309, 0.8097, 0.8068], ["O", 0.9684, 0.8632, 0.6526], ["Si", 0.4443, 0.3499, 0.6312], ["Zn", 0.2593, 0.5965, 0.7916], ["Si", 0.7937, 0.0609, 0.8754], ["Zn", 0.3236, 0.4718, 0.8467], ["O", 0.8165, 0.1483, 0.6072], ["Si", 0.5615, 0.7764, 0.8514], ["O", 0.7555, 0.1779, 0.8606], ["Zn", 0.2888, 0.0885, 0.765], ["Zn", 0.1759, 0.6937, 0.6304], ["O", 0.3514, 0.3922, 0.6527], ["O", 0.558, 0.443, 0.7587], ["O", 0.109, 0.902, 0.7695], ["O", 0.13, 0.4188, 0.8629]]}, "structure_after_r2scan": {"lattice_angstrom": [[9.228, 5.328, 0.0], [-9.228, 5.328, 0.0], [0.0, 0.0, 47.772]], "sites_fractional": [["Si", 0.9981, 0.5005, 0.5746], ["Si", 0.1627, 0.834, 0.5732], ["Si", 0.9994, 0.9995, 0.572], ["Si", 0.1625, 0.3312, 0.5735], ["Si", 0.3316, 0.6642, 0.5751], ["Si", 0.3377, 0.1741, 0.5755], ["Si", 0.5005, 0.4962, 0.5739], ["Si", 0.6662, 0.8359, 0.5738], ["Si", 0.5027, 0.0004, 0.5741], ["Si", 0.6686, 0.3331, 0.5722], ["Si", 0.8327, 0.666, 0.5724], ["Si", 0.8299, 0.1648, 0.5717], ["C", 0.1664, 0.6678, 0.5617], ["C", 0.3335, 0.002, 0.5632], ["C", 0.1677, 0.1668, 0.561], ["C", 0.333, 0.4989, 0.5614], ["C", 0.4971, 0.8309, 0.5609], ["C", 0.5009, 0.3333, 0.5598], ["C", 0.6654, 0.6673, 0.5617], ["C", 0.8333, 0.9999, 0.5598], ["C", 0.6649, 0.1646, 0.5592], ["C", 0.8351, 0.5021, 0.56], ["C", 0.9989, 0.8329, 0.5592], ["C", 0.9969, 0.3336, 0.5606], ["Si", 0.1665, 0.6668, 0.5214], ["Si", 0.3336, 0.0007, 0.5217], ["Si", 0.1674, 0.1669, 0.5212], ["Si", 0.3335, 0.4999, 0.5214], ["Si", 0.4991, 0.8324, 0.5213], ["Si", 0.4996, 0.333, 0.5208], ["Si", 0.666, 0.6667, 0.5213], ["Si", 0.8332, 0.9998, 0.5205], ["Si", 0.6661, 0.1659, 0.5204], ["Si", 0.8341, 0.5005, 0.5208], ["Si", 0.9999, 0.8329, 0.5203], ["Si", 0.999, 0.3334, 0.5209], ["C", 0.1667, 0.5, 0.5079], ["C", 0.3333, 0.8333, 0.5079], ["C", 0.1667, 1.0, 0.5079], ["C", 0.3333, 0.3333, 0.5079], ["C", 0.5, 0.6667, 0.5079], ["C", 0.5, 0.1667, 0.5079], ["C", 0.6667, 0.5, 0.5079], ["C", 0.8333, 0.8333, 0.5079], ["C", 0.6667, 1.0, 0.5079], ["C", 0.8333, 0.3333, 0.5079], ["C", 0.0, 0.6667, 0.5079], ["C", 0.0, 0.1667, 0.5079], ["Si", 0.1667, 0.5, 0.4682], ["Si", 0.3333, 0.8333, 0.4682], ["Si", 0.1667, 1.0, 0.4682], ["Si", 0.3333, 0.3333, 0.4682], ["Si", 0.5, 0.6667, 0.4682], ["Si", 0.5, 0.1667, 0.4682], ["Si", 0.6667, 0.5, 0.4682], ["Si", 0.8333, 0.8333, 0.4682], ["Si", 0.6667, 1.0, 0.4682], ["Si", 0.8333, 0.3333, 0.4682], ["Si", 0.0, 0.6667, 0.4682], ["Si", 0.0, 0.1667, 0.4682], ["C", 0.1667, 0.6667, 0.455], ["C", 0.3333, 0.0, 0.455], ["C", 0.1667, 0.1667, 0.455], ["C", 0.3333, 0.5, 0.455], ["C", 0.5, 0.8333, 0.455], ["C", 0.5, 0.3333, 0.455], ["C", 0.6667, 0.6667, 0.455], ["C", 0.8333, 0.0, 0.455], ["C", 0.6667, 0.1667, 0.455], ["C", 0.8333, 0.5, 0.455], ["C", 0.0, 0.8333, 0.455], ["C", 0.0, 0.3333, 0.455], ["Si", 0.1667, 0.6667, 0.4155], ["Si", 0.3333, 0.0, 0.4155], ["Si", 0.1667, 0.1667, 0.4155], ["Si", 0.3333, 0.5, 0.4155], ["Si", 0.5, 0.8333, 0.4155], ["Si", 0.5, 0.3333, 0.4155], ["Si", 0.6667, 0.6667, 0.4155], ["Si", 0.8333, 0.0, 0.4155], ["Si", 0.6667, 0.1667, 0.4155], ["Si", 0.8333, 0.5, 0.4155], ["Si", 0.0, 0.8333, 0.4155], ["Si", 0.0, 0.3333, 0.4155], ["C", 1.0, 0.5, 0.4025], ["C", 0.1667, 0.8333, 0.4025], ["C", 0.0, 0.0, 0.4025], ["C", 0.1667, 0.3333, 0.4025], ["C", 0.3333, 0.6667, 0.4025], ["C", 0.3333, 0.1667, 0.4025], ["C", 0.5, 0.5, 0.4025], ["C", 0.6667, 0.8333, 0.4025], ["C", 0.5, 1.0, 0.4025], ["C", 0.6667, 0.3333, 0.4025], ["C", 0.8333, 0.6667, 0.4025], ["C", 0.8333, 0.1667, 0.4025], ["Si", 1.0, 0.5, 0.3628], ["Si", 0.1667, 0.8333, 0.3628], ["Si", 0.0, 0.0, 0.3628], ["Si", 0.1667, 0.3333, 0.3628], ["Si", 0.3333, 0.6667, 0.3628], ["Si", 0.3333, 0.1667, 0.3628], ["Si", 0.5, 0.5, 0.3628], ["Si", 0.6667, 0.8333, 0.3628], ["Si", 0.5, 1.0, 0.3628], ["Si", 0.6667, 0.3333, 0.3628], ["Si", 0.8333, 0.6667, 0.3628], ["Si", 0.8333, 0.1667, 0.3628], ["C", 0.1667, 0.6667, 0.3496], ["C", 0.3333, 0.0, 0.3496], ["C", 0.1667, 0.1667, 0.3496], ["C", 0.3333, 0.5, 0.3496], ["C", 0.5, 0.8333, 0.3496], ["C", 0.5, 0.3333, 0.3496], ["C", 0.6667, 0.6667, 0.3496], ["C", 0.8333, 0.0, 0.3496], ["C", 0.6667, 0.1667, 0.3496], ["C", 0.8333, 0.5, 0.3496], ["C", 0.0, 0.8333, 0.3496], ["C", 0.0, 0.3333, 0.3496], ["H", 0.1667, 0.6667, 0.3272], ["H", 0.3333, 0.0, 0.3272], ["H", 0.1667, 0.1667, 0.3272], ["H", 0.3333, 0.5, 0.3272], ["H", 0.5, 0.8333, 0.3272], ["H", 0.5, 0.3333, 0.3272], ["H", 0.6667, 0.6667, 0.3272], ["H", 0.8333, 0.0, 0.3272], ["H", 0.6667, 0.1667, 0.3272], ["H", 0.8333, 0.5, 0.3272], ["H", 0.0, 0.8333, 0.3272], ["H", 0.0, 0.3333, 0.3272], ["Si", 0.0028, 0.4993, 0.0015], ["Si", 0.1688, 0.8351, 0.0026], ["Si", 0.9973, 0.0002, 0.9976], ["Si", 0.1679, 0.3352, 0.0006], ["Si", 0.3346, 0.6669, 0.0008], ["Si", 0.3323, 0.1636, 0.0006], ["Si", 0.5037, 0.5001, 0.9993], ["Si", 0.6653, 0.8335, 0.9992], ["Si", 0.4992, 0.9996, 0.0004], ["Si", 0.6646, 0.3351, 0.9981], ["Si", 0.8387, 0.6688, 0.001], ["Si", 0.8337, 0.1676, 0.9987], ["C", 0.1675, 0.6673, 0.0141], ["C", 0.3345, 0.0005, 0.0147], ["C", 0.1661, 0.1667, 0.0117], ["C", 0.3374, 0.5009, 0.013], ["C", 0.4994, 0.8338, 0.013], ["C", 0.4992, 0.3321, 0.0127], ["C", 0.6687, 0.6665, 0.0128], ["C", 0.833, 0.0008, 0.0125], ["C", 0.6662, 0.1688, 0.0117], ["C", 0.8339, 0.4978, 0.0124], ["C", 0.0027, 0.8371, 0.0135], ["C", 0.0008, 0.333, 0.0136], ["Si", 0.1668, 0.6667, 0.0532], ["Si", 0.3336, 0.0001, 0.0534], ["Si", 0.1659, 0.1663, 0.0521], ["Si", 0.3346, 0.5002, 0.0526], ["Si", 0.4999, 0.8334, 0.0525], ["Si", 0.4999, 0.333, 0.0524], ["Si", 0.6669, 0.6667, 0.0523], ["Si", 0.8335, 0.0001, 0.0519], ["Si", 0.6665, 0.1672, 0.0519], ["Si", 0.833, 0.4988, 0.0524], ["Si", 0.0002, 0.8346, 0.0527], ["Si", 0.9998, 0.3328, 0.0528], ["C", 0.1667, 0.5, 0.0658], ["C", 0.3333, 0.8333, 0.0658], ["C", 0.1667, 1.0, 0.0658], ["C", 0.3333, 0.3333, 0.0658], ["C", 0.5, 0.6667, 0.0658], ["C", 0.5, 0.1667, 0.0658], ["C", 0.6667, 0.5, 0.0658], ["C", 0.8333, 0.8333, 0.0658], ["C", 0.6667, 1.0, 0.0658], ["C", 0.8333, 0.3333, 0.0658], ["C", 0.0, 0.6667, 0.0658], ["C", 0.0, 0.1667, 0.0658], ["Si", 0.1667, 0.5, 0.1054], ["Si", 0.3333, 0.8333, 0.1054], ["Si", 0.1667, 1.0, 0.1054], ["Si", 0.3333, 0.3333, 0.1054], ["Si", 0.5, 0.6667, 0.1054], ["Si", 0.5, 0.1667, 0.1054], ["Si", 0.6667, 0.5, 0.1054], ["Si", 0.8333, 0.8333, 0.1054], ["Si", 0.6667, 1.0, 0.1054], ["Si", 0.8333, 0.3333, 0.1054], ["Si", 0.0, 0.6667, 0.1054], ["Si", 0.0, 0.1667, 0.1054], ["C", 0.1667, 0.6667, 0.1186], ["C", 0.3333, 0.0, 0.1186], ["C", 0.1667, 0.1667, 0.1186], ["C", 0.3333, 0.5, 0.1186], ["C", 0.5, 0.8333, 0.1186], ["C", 0.5, 0.3333, 0.1186], ["C", 0.6667, 0.6667, 0.1186], ["C", 0.8333, 0.0, 0.1186], ["C", 0.6667, 0.1667, 0.1186], ["C", 0.8333, 0.5, 0.1186], ["C", 0.0, 0.8333, 0.1186], ["C", 0.0, 0.3333, 0.1186], ["Si", 0.1667, 0.6667, 0.1581], ["Si", 0.3333, 0.0, 0.1581], ["Si", 0.1667, 0.1667, 0.1581], ["Si", 0.3333, 0.5, 0.1581], ["Si", 0.5, 0.8333, 0.1581], ["Si", 0.5, 0.3333, 0.1581], ["Si", 0.6667, 0.6667, 0.1581], ["Si", 0.8333, 0.0, 0.1581], ["Si", 0.6667, 0.1667, 0.1581], ["Si", 0.8333, 0.5, 0.1581], ["Si", 0.0, 0.8333, 0.1581], ["Si", 0.0, 0.3333, 0.1581], ["C", 1.0, 0.5, 0.1712], ["C", 0.1667, 0.8333, 0.1712], ["C", 0.0, 0.0, 0.1712], ["C", 0.1667, 0.3333, 0.1712], ["C", 0.3333, 0.6667, 0.1712], ["C", 0.3333, 0.1667, 0.1712], ["C", 0.5, 0.5, 0.1712], ["C", 0.6667, 0.8333, 0.1712], ["C", 0.5, 1.0, 0.1712], ["C", 0.6667, 0.3333, 0.1712], ["C", 0.8333, 0.6667, 0.1712], ["C", 0.8333, 0.1667, 0.1712], ["Si", 1.0, 0.5, 0.2108], ["Si", 0.1667, 0.8333, 0.2108], ["Si", 0.0, 0.0, 0.2108], ["Si", 0.1667, 0.3333, 0.2108], ["Si", 0.3333, 0.6667, 0.2108], ["Si", 0.3333, 0.1667, 0.2108], ["Si", 0.5, 0.5, 0.2108], ["Si", 0.6667, 0.8333, 0.2108], ["Si", 0.5, 1.0, 0.2108], ["Si", 0.6667, 0.3333, 0.2108], ["Si", 0.8333, 0.6667, 0.2108], ["Si", 0.8333, 0.1667, 0.2108], ["C", 0.1667, 0.6667, 0.224], ["C", 0.3333, 0.0, 0.224], ["C", 0.1667, 0.1667, 0.224], ["C", 0.3333, 0.5, 0.224], ["C", 0.5, 0.8333, 0.224], ["C", 0.5, 0.3333, 0.224], ["C", 0.6667, 0.6667, 0.224], ["C", 0.8333, 0.0, 0.224], ["C", 0.6667, 0.1667, 0.224], ["C", 0.8333, 0.5, 0.224], ["C", 0.0, 0.8333, 0.224], ["C", 0.0, 0.3333, 0.224], ["H", 0.1667, 0.6667, 0.2464], ["H", 0.3333, 0.0, 0.2464], ["H", 0.1667, 0.1667, 0.2464], ["H", 0.3333, 0.5, 0.2464], ["H", 0.5, 0.8333, 0.2464], ["H", 0.5, 0.3333, 0.2464], ["H", 0.6667, 0.6667, 0.2464], ["H", 0.8333, 0.0, 0.2464], ["H", 0.6667, 0.1667, 0.2464], ["H", 0.8333, 0.5, 0.2464], ["H", 0.0, 0.8333, 0.2464], ["H", 0.0, 0.3333, 0.2464], ["O", 0.9683, 0.7464, 0.8184], ["O", 0.6913, 0.4831, 0.8065], ["O", 0.4783, 0.207, 0.8001], ["Zn", 0.1266, 0.3665, 0.7385], ["O", 0.3195, 0.9932, 0.9205], ["Zn", 0.7855, 0.7922, 0.9486], ["O", 0.0115, 0.2483, 0.7701], ["O", 0.7736, 0.3138, 0.9039], ["Zn", 0.0199, 0.6778, 0.9469], ["O", 0.8348, 0.0723, 0.9077], ["Zn", 0.7767, 0.4519, 0.634], ["O", 0.3293, 0.1356, 0.9663], ["O", 0.1999, 0.1588, 0.7684], ["O", 0.9042, 0.9591, 0.7631], ["O", 0.5767, 0.4777, 0.7072], ["O", 0.3645, 0.9473, 0.8509], ["O", 0.9941, 0.9763, 0.6062], ["Zn", 0.5853, 0.4528, 0.8814], ["O", 0.4166, 0.9364, 0.6963], ["Zn", 0.8309, 0.5654, 0.8369], ["Zn", 0.8155, 0.377, 0.7363], ["Zn", 0.5978, 0.6013, 0.7954], ["Si", 0.3028, 0.7899, 0.8387], ["Zn", 0.8877, 0.8829, 0.8244], ["O", 0.7482, 0.3045, 0.7751], ["O", 0.513, 0.49, 0.9647], ["O", 0.0974, 0.4537, 0.8157], ["Zn", 0.3122, 0.1584, 0.9116], ["Si", 0.0279, 0.1058, 0.7777], ["Si", 0.0746, 0.7399, 0.7944], ["O", 0.1465, 0.3273, 0.6072], ["Zn", 0.155, 0.3441, 0.9032], ["O", 0.192, 0.7069, 0.6687], ["O", 0.6876, 0.0185, 0.6543], ["O", 0.6336, 0.9629, 0.725], ["Zn", 0.9768, 0.7842, 0.7356], ["O", 0.9897, 0.9901, 0.9637], ["O", 0.8417, 0.18, 0.9655], ["O", 0.9312, 0.1854, 0.7029], ["O", 0.6752, 0.7534, 0.8241], ["O", 0.1871, 0.8459, 0.9672], ["Si", 0.04, 0.9489, 0.6789], ["O", 0.3183, 0.6545, 0.61], ["O", 0.9901, 0.6572, 0.909], ["O", 0.3529, 0.2005, 0.6098], ["O", 0.1691, 0.5001, 0.9205], ["O", 0.8498, 0.6812, 0.6074], ["Zn", 0.7298, 0.8792, 0.7441], ["Si", 0.1753, 0.5035, 0.9534], ["O", 0.6723, 0.8625, 0.6079], ["O", 0.5623, 0.3412, 0.6513], ["Zn", 0.743, 0.0784, 0.6909], ["O", 0.4409, 0.0356, 0.7487], ["O", 0.5019, 0.4825, 0.6083], ["Zn", 0.3958, 0.4034, 0.6918], ["O", 0.3129, 0.6471, 0.9666], ["O", 0.4751, 0.9953, 0.9662], ["O", 0.9042, 0.4226, 0.8535], ["Si", 0.6239, 0.3404, 0.7863], ["O", 0.0111, 0.5854, 0.7782], ["O", 0.0082, 0.4535, 0.7231], ["Zn", 0.1457, 0.6327, 0.745], ["Si", 0.08, 0.4799, 0.8485], ["O", 0.6385, 0.666, 0.7538], ["Si", 0.8527, 0.6726, 0.9028], ["O", 0.6543, 0.3495, 0.9631], ["O", 0.6363, 0.8607, 0.8725], ["O", 0.9076, 0.9983, 0.8598], ["O", 0.5283, 0.0016, 0.6081], ["O", 0.0306, 0.5108, 0.9663], ["O", 0.6459, 0.2004, 0.71], ["Si", 0.5261, 0.0322, 0.7222], ["O", 0.2079, 0.3247, 0.705], ["O", 0.6195, 0.3013, 0.8598], ["Zn", 0.9743, 0.313, 0.6268], ["Si", 0.9829, 0.8332, 0.6202], ["Zn", 0.1037, 0.1373, 0.8542], ["Si", 0.0696, 0.2419, 0.6837], ["Zn", 0.787, 0.1989, 0.9309], ["O", 0.081, 0.3697, 0.6613], ["O", 0.6519, 0.8252, 0.9659], ["O", 0.1707, 0.6514, 0.8557], ["O", 0.3931, 0.4681, 0.8058], ["O", 0.5001, 0.5724, 0.8649], ["O", 0.8475, 0.4624, 0.6691], ["Zn", 0.3207, 0.2595, 0.8009], ["Zn", 0.4431, 0.143, 0.8414], ["O", 0.1513, 0.7717, 0.7192], ["O", 0.0254, 0.0774, 0.8111], ["O", 0.9449, 0.8882, 0.7063], ["O", 0.4828, 0.3409, 0.9165], ["O", 0.8566, 0.6734, 0.9674], ["Zn", 0.6585, 0.3618, 0.6872], ["Si", 0.332, 0.992, 0.9532], ["O", 0.2685, 0.5578, 0.7538], ["O", 0.8743, 0.8291, 0.9119], ["O", 0.1316, 0.8267, 0.6089], ["O", 0.424, 0.7358, 0.8348], ["Si", 0.2431, 0.8443, 0.6912], ["O", 0.7826, 0.6161, 0.8719], ["Zn", 0.945, 0.3741, 0.7882], ["O", 0.0019, 0.5017, 0.6096], ["Si", 0.6499, 0.5351, 0.7383], ["O", 0.1999, 0.9627, 0.6802], ["O", 0.6777, 0.3317, 0.605], ["O", 0.1471, 0.167, 0.9002], ["Si", 0.6695, 0.0022, 0.6222], ["O", 0.8164, 0.5735, 0.7344], ["O", 0.0682, 0.106, 0.6675], ["Si", 0.7579, 0.2881, 0.8711], ["Zn", 0.029, 0.5117, 0.685], ["Zn", 0.9841, 0.0342, 0.9243], ["O", 0.169, 0.3579, 0.9662], ["Zn", 0.28, 0.4834, 0.6316], ["Si", 0.5907, 0.4313, 0.9427], ["O", 0.3026, 0.2253, 0.8434], ["O", 0.7091, 0.5635, 0.9232], ["O", 0.2341, 0.7794, 0.8072], ["O", 0.9637, 0.8312, 0.6528], ["Si", 0.4466, 0.3424, 0.6305], ["Zn", 0.2713, 0.5388, 0.792], ["Si", 0.7839, 0.0171, 0.8759], ["Zn", 0.3348, 0.4249, 0.8459], ["O", 0.8162, 0.1492, 0.607], ["Si", 0.5621, 0.7317, 0.8498], ["O", 0.754, 0.1398, 0.861], ["Zn", 0.281, 0.0338, 0.7626], ["Zn", 0.1705, 0.6836, 0.6294], ["O", 0.351, 0.3821, 0.6521], ["O", 0.5661, 0.391, 0.7586], ["O", 0.1024, 0.8556, 0.7697], ["O", 0.1419, 0.3822, 0.8632]]}, "definitions": "The barrier for holes is the channel's valence edge less the insulator's, and that for electrons is the insulator's conduction edge less the channel's. By our own rule, the glass's valence edge passes over one filled level for every 20 anions, which in oxides usually puts it 0.2 to 0.7 eV under the highest, and with nitrogen can put it further. Its conduction edge passes over up to as many empty levels that are spread over fewer than ten atoms.", "run_times": ["r²SCAN and HSE06 on the channel's crystal (8 atoms): 8 s on 16 vCPUs (Intel Xeon).", "melt, quench and vibrations of the glass with PET-MAD, 6 runs (127 atoms): 2,845 to 3,026 s each on 4 vCPUs (AMD EPYC).", "r²SCAN relaxation of the glass in the DFT code, 6 runs (127 atoms): 466 to 552 s each on 16 vCPUs (AMD EPYC, Intel Xeon).", "levels of the glass in the DFT code, once with HSE06 and twice with dielectric-dependent PBE0, 6 runs (127 atoms): 373 to 699 s each on 16 vCPUs (AMD EPYC).", "melt and quench of the insulator on the channel with PET-MAD, 10 runs (300 atoms): 920 to 1,855 s each on 16 vCPUs (AMD EPYC, Intel Xeon).", "r²SCAN relaxation of the stack in the DFT code, 10 runs (396 atoms): 322 to 882 s each on 16 vCPUs (Intel Xeon)."]}